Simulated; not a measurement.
{"formula": "C12H15ClFN", "space_group": "P2_1", "property": "electric field gradients and quadrupole couplings", "method": {"name": "r²SCAN+rVV10", "program": "dft", "known_error": "In our tests on 74 crystals, 83 quadrupole couplings of various elements lay typically 10% from the measured ones, and within 25% four times in five, though small ones can be far off."}, "notes": ["The gradients are for atoms at rest. Vzz is the tensor's principal value of largest size. A coupling is the size of eQVzz/h, for the isotope's tabulated quadrupole moment Q (Stone, IAEA, INDC(NDS)-0833, 2021). A site's number counts its element's sites in the structure's order.", "Our tests had no ²H, and no ¹⁴N in a molecule. Where water or a CH₃, NH₃ or NH₄ group turns, a measured coupling is an average, and can be far smaller.", "The remaining notes are on the crystal's structure and ground state.", "In a crystal of molecules, the gap in r²SCAN+rVV10 was typically 35 to 45% narrower than by G₀W₀ in our tests."], "caution": "Some of these results are doubtful; see the notes after them.", "values": {"sites": {"C1": {"Vzz_1e21_V_per_m2": -0.76, "asymmetry": 0.7}, "C2": {"Vzz_1e21_V_per_m2": 3.76, "asymmetry": 0.19}, "C3": {"Vzz_1e21_V_per_m2": 2.8, "asymmetry": 0.08}, "C4": {"Vzz_1e21_V_per_m2": 2.36, "asymmetry": 0.49}, "C5": {"Vzz_1e21_V_per_m2": 1.0, "asymmetry": 0.05}, "C6": {"Vzz_1e21_V_per_m2": 2.37, "asymmetry": 0.18}, "C7": {"Vzz_1e21_V_per_m2": 3.39, "asymmetry": 0.64}, "C8": {"Vzz_1e21_V_per_m2": 2.78, "asymmetry": 0.08}, "C9": {"Vzz_1e21_V_per_m2": -2.09, "asymmetry": 0.3}, "C10": {"Vzz_1e21_V_per_m2": -4.43, "asymmetry": 0.83}, "C11": {"Vzz_1e21_V_per_m2": 2.5, "asymmetry": 0.18}, "C12": {"Vzz_1e21_V_per_m2": -2.81, "asymmetry": 0.34}, "H1": {"Vzz_1e21_V_per_m2": 2.83, "asymmetry": 0.08, "isotope": "2H", "quadrupole_coupling_size_MHz": 0.196, "highest_NQR_line_MHz": 0.15}, "H2": {"Vzz_1e21_V_per_m2": 2.3, "asymmetry": 0.05, "isotope": "2H", "quadrupole_coupling_size_MHz": 0.159, "highest_NQR_line_MHz": 0.121}, "H3": {"Vzz_1e21_V_per_m2": 2.84, "asymmetry": 0.04, "isotope": "2H", "quadrupole_coupling_size_MHz": 0.196, "highest_NQR_line_MHz": 0.149}, "H4": {"Vzz_1e21_V_per_m2": 2.64, "asymmetry": 0.03, "isotope": "2H", "quadrupole_coupling_size_MHz": 0.183, "highest_NQR_line_MHz": 0.138}, "H5": {"Vzz_1e21_V_per_m2": 2.29, "asymmetry": 0.04, "isotope": "2H", "quadrupole_coupling_size_MHz": 0.158, "highest_NQR_line_MHz": 0.12}, "H6": {"Vzz_1e21_V_per_m2": 2.69, "asymmetry": 0.05, "isotope": "2H", "quadrupole_coupling_size_MHz": 0.186, "highest_NQR_line_MHz": 0.142}, "H7": {"Vzz_1e21_V_per_m2": 2.6, "asymmetry": 0.07, "isotope": "2H", "quadrupole_coupling_size_MHz": 0.18, "highest_NQR_line_MHz": 0.138}, "H8": {"Vzz_1e21_V_per_m2": 2.75, "asymmetry": 0.03, "isotope": "2H", "quadrupole_coupling_size_MHz": 0.19, "highest_NQR_line_MHz": 0.144}, "H9": {"Vzz_1e21_V_per_m2": 2.74, "asymmetry": 0.05, "isotope": "2H", "quadrupole_coupling_size_MHz": 0.19, "highest_NQR_line_MHz": 0.145}, "H10": {"Vzz_1e21_V_per_m2": 2.8, "asymmetry": 0.04, "isotope": "2H", "quadrupole_coupling_size_MHz": 0.194, "highest_NQR_line_MHz": 0.147}, "H11": {"Vzz_1e21_V_per_m2": 2.53, "asymmetry": 0.06, "isotope": "2H", "quadrupole_coupling_size_MHz": 0.175, "highest_NQR_line_MHz": 0.134}, "H12": {"Vzz_1e21_V_per_m2": 2.87, "asymmetry": 0.07, "isotope": "2H", "quadrupole_coupling_size_MHz": 0.198, "highest_NQR_line_MHz": 0.152}, "H13": {"Vzz_1e21_V_per_m2": 2.65, "asymmetry": 0.07, "isotope": "2H", "quadrupole_coupling_size_MHz": 0.183, "highest_NQR_line_MHz": 0.14}, "H14": {"Vzz_1e21_V_per_m2": 2.89, "asymmetry": 0.04, "isotope": "2H", "quadrupole_coupling_size_MHz": 0.2, "highest_NQR_line_MHz": 0.152}, "H15": {"Vzz_1e21_V_per_m2": 2.93, "asymmetry": 0.01, "isotope": "2H", "quadrupole_coupling_size_MHz": 0.202, "highest_NQR_line_MHz": 0.152}, "N": {"Vzz_1e21_V_per_m2": 3.15, "asymmetry": 0.79, "isotope": "14N", "quadrupole_coupling_size_MHz": 1.56, "highest_NQR_line_MHz": 1.47}, "Cl": {"Vzz_1e21_V_per_m2": -2.42, "asymmetry": 0.17, "Vzz_axis": "at 89° to the line to its nearest atom, an H", "isotope": "35Cl", "quadrupole_coupling_size_MHz": 4.79, "highest_NQR_line_MHz": 2.41}, "F": {"Vzz_1e21_V_per_m2": 27.4, "asymmetry": 0.18}}}, "structure": {"cell": {"a": 7.201, "b": 7.149, "c": 11.795, "beta": 106.41}, "sites": [["C", "2a", -0.0078, 0, 0.3156], ["C", "2a", 0.0967, 0.5904, 0.805], ["C", "2a", 0.1079, 0.5277, 0.4972], ["C", "2a", 0.1526, 0.4731, 0.6153], ["C", "2a", 0.1622, 0.7905, 0.7988], ["C", "2a", 0.2376, 0.4993, 0.431], ["C", "2a", 0.2258, 0.1866, 0.1619], ["C", "2a", 0.3317, 0.3887, 0.6664], ["C", "2a", 0.3338, 0.1727, 0.0757], ["C", "2a", 0.4136, 0.4161, 0.4851], ["C", "2a", 0.4638, 0.3602, 0.6021], ["C", "2a", 0.4229, 0.1629, 0.0036], ["H", "2a", 0.0309, 0.0932, 0.544], ["H", "2a", -0.0311, 0.1156, 0.0349], ["H", "2a", 0.0456, 0.8779, 0.7462], ["H", "2a", 0.0529, 0.8641, 0.3016], ["H", "2a", 0.0825, 0.9357, 0.1179], ["H", "2a", 0.1119, 0.0857, 0.3678], ["H", "2a", 0.2196, 0.5065, 0.8551], ["H", "2a", 0.2168, 0.8513, 0.8868], ["H", "2a", 0.2056, 0.5431, 0.3395], ["H", "2a", 0.2793, 0.7927, 0.757], ["H", "2a", 0.1897, 0.3328, 0.1725], ["H", "2a", 0.3717, 0.3426, 0.7578], ["H", "2a", 0.3105, 0.1316, 0.2473], ["H", "2a", 0.3984, 0.7941, 0.3575], ["H", "2a", 0.4895, 0.6537, 0.0562], ["N", "2a", 0.0426, 0.0761, 0.1214], ["Cl", "2a", 0.2017, 0.6748, 0.1321], ["F", "2a", 0.4593, 0.8889, 0.5786]], "relaxed_in": "r²SCAN+rVV10", "starting_structure": "a measured one from the Crystallography Open Database"}, "ground_state": {"method": "r²SCAN+rVV10", "program": "dft", "energy_above_hull_meV_per_atom": 219, "magnetic_order": "none"}, "notes_on_the_results": {"notes": ["By Löwdin's projections, Cl's p orbital along the axis of Vzz holds 1.94 electrons, and the two across it 1.87 each on average. These counts move charge from anions to cations, so they compare only between sites with like neighbours, and to about 0.03 electron. In our tests an imbalance of under 0.2 electron followed the gradient poorly.", "Where the asymmetry is near 1, Vzz's sign and axis say little.", "The remaining notes are on the crystal's structure and ground state.", "The crystal's relaxation moved far from the starting structure.", "Its volume ends 8% smaller than in the measured structure from which it began. The calculation leaves out thermal and zero-point expansion."]}, "run_times": {"this_property": ["r²SCAN+rVV10 single point with electric field gradients (60 atoms, 80 k-points): 23 s on 16 vCPUs (AMD EPYC).", "r²SCAN+rVV10 single point (60 atoms, 80 k-points): 42 s on 16 vCPUs (AMD EPYC).", "Together these used 17 vCPU-minutes."]}}